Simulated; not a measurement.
{"material": "amorphous SiO₂/largely crystalline HfO₂ with an oxide layer of 75% Sr and 25% Ca", "family": "dipole layers between amorphous silica and largely crystalline hafnia", "design": {"dopant": "Sr", "codopant": "Ca", "share": 25}, "added_cations_1e14_per_cm2": {"Ca": 1.81, "Sr": 5.44}, "method": "Learned potentials made this structure. NEP89 quenched the two films, and PET-MAD relaxed them, and then, with every mass set to 25 u, melted the middle of the stack at 5000 K, held it at 3200 K for 4.5 ps, cooled it to 1400 K in 9 ps and then to 100 K, and relaxed it. r²SCAN at 500 eV (PAW, Γ point, dipole correction) then relaxed it for up to 12 steps, towards 0.12 eV/Å. Atoms tagged 0 stayed where the potentials put them, and those tagged 2 moved as one body. The undoped stacks' and crystalline oxides' values were calculated beforehand in the DFT code, with the same PAW files. A threshold shift is the vacuum step of a blank, which is the same stack with a layer of HfO₂, less this stack's.", "check_against_measurements": "This method missed its check: for six elements, differences between mean shifts were 0.32 V off, where 0.25 was allowed and predicting no change gives 0.44. That supports a large change's direction, and not its size. The other quantities are unchecked. No measured shift was compared for Ca. Measured with Sr alone, in other stacks: the most negative of five caps of unknown dose (Kirsch et al., Applied Physics Letters, 2008), whose shifts were 0.25 to 0.6 V in size (Sivasubramani et al., VLSI Symposium 2007).", "limits": "There is no silicon channel, gate metal or fixed charge, and the layer was put at the interface by hand. The potentials have no explicit long-range electrostatics. PET-MAD's energies favour large dipoles more than r²SCAN's do, so it probably exaggerates differences between layers. The slab's free faces can set its gap. The melt's height is fixed by an assumed volume for each oxide, which the added thickness mostly repeats.", "note": "This is one small glass. Its step scatters from glass to glass by 0.6 to 1.2 V, depending on the layer, so only the mean of many is a prediction. A state's shares are as the DFT code divides it among the atoms, and another division would give other shares.", "zero_of_the_shifts": "The blank only adds HfO₂ to HfO₂, which should shift nothing, yet its vacuum step lies 0.26 ± 0.05 V from that of the stack with no layer, for an unknown cause. So the zero of these shifts is unsure by about that much, and those from the blank were mostly more negative than the measured ones.", "threshold_shift_of_all_cells_V": {"mean": -1.085, "standard_error": 0.088, "cells": 127, "mean_from_the_stack_with_no_layer": -0.816}, "r2SCAN": {"vacuum_step_hafnia_less_silica_eV": 0.813, "slab_gap_eV": 3.243, "highest_filled_state_shares": {"Si": 0.0, "O": 0.95, "Hf": 0.04, "Sr": 0.0, "Ca": 0.0}, "lowest_empty_state_shares": {"Si": 0.23, "O": 0.69, "Hf": 0.0, "Sr": 0.07, "Ca": 0.0}, "threshold_shift_V": -2.321, "largest_force_left_eV_per_angstrom": 0.052, "dopants": {"Ca": {"effective_coordination_number": 4.67, "oxygen_bond_angstrom": 2.32, "share_of_its_oxygens_on_Si": 0.55, "share_of_its_oxygens_on_Hf": 0.55}, "Sr": {"effective_coordination_number": 4.72, "oxygen_bond_angstrom": 2.498, "share_of_its_oxygens_on_Si": 0.73, "share_of_its_oxygens_on_Hf": 0.38}}, "Si_O_Si_bridges": 41, "oxygens_on_one_Si": 14, "O_O_bonds": 0}, "structure_from_the_learned_potentials": {"cell_angstrom": [10.5, 10.5, 29.0], "elements": "Si O O O O O O Si O Si O O Si O Si Si O O O O O O O Si O Si Si Si O Si O O Si O Si O O O Si Si O O O O O O Si Si O O O O O O Si Si O O O O O Si Si O O O O Si O Si O Si O Hf Hf O Hf Hf Hf O O Hf Hf O O Hf Hf O Hf O O O O O O O Hf O Hf Hf O O O Hf O O O O O O Hf O O Hf O O O Hf O O O Hf O O O Hf O Hf O O O O O O O Hf Hf O Hf Hf O O O O Sr O Ca Sr O O Sr O O O Sr O O Sr Sr Ca", "tags": "0001010101010001011001101010100111000001011010011110001100101100101111101222212122212212112121222111122122112211111112222221122111212121122121111111111111111111", "positions_angstrom": [[4.192, 7.309, 6.266], [10.113, 2.678, 6.942], [5.676, 0.878, 5.144], [2.881, 3.086, 13.503], [7.445, 2.252, 6.649], [4.072, 7.531, 12.561], [2.158, 2.069, 6.42], [4.474, 2.928, 13.877], [2.629, 6.923, 6.038], [9.896, 1.528, 16.421], [1.363, 6.406, 8.366], [2.236, 7.584, 10.533], [7.486, 5.762, 8.6], [6.693, 7.176, 8.487], [5.198, 10.013, 5.963], [8.207, 1.356, 10.348], [8.448, 8.192, 6.399], [7.878, 5.139, 10.001], [7.727, 8.146, 11.156], [10.499, 6.681, 5.998], [5.989, 3.708, 5.276], [4.198, 2.854, 10.096], [10.21, 8.151, 9.938], [3.377, 1.341, 7.216], [6.26, 9.539, 14.363], [1.363, 6.176, 6.738], [6.234, 8.314, 15.448], [5.959, 2.256, 6.026], [5.029, 2.004, 12.546], [1.162, 3.162, 7.102], [6.44, 9.789, 6.984], [8.77, 4.982, 12.386], [0.863, 6.955, 9.881], [8.786, 10.484, 10.998], [8.837, 1.728, 7.246], [5.156, 6.067, 5.906], [8.263, 9.516, 8.802], [6.666, 4.734, 7.646], [5.213, 7.354, 9.104], [10.483, 5.223, 12.45], [4.788, 8.552, 5.359], [4.616, 6.24, 10.18], [4.797, 8.574, 10.195], [4.737, 2.256, 7.126], [8.727, 2.678, 11.135], [1.644, 3.34, 8.657], [6.424, 5.077, 6.052], [5.46, 2.556, 11.082], [5.121, 4.393, 14.045], [1.128, 1.177, 13.501], [0.541, 3.712, 12.572], [8.926, 6.031, 7.916], [8.643, 1.626, 8.854], [3.774, 10.405, 6.632], [1.567, 2.448, 12.683], [8.031, 4.117, 11.237], [4.245, 7.67, 7.863], [7.83, 5.786, 5.551], [6.531, 1.4, 10.522], [1.404, 4.589, 6.415], [0.35, 6.1, 13.723], [8.774, 8.934, 10.247], [8.938, 6.659, 6.406], [8.978, 0.225, 6.634], [7.782, 3.89, 16.52], [2.813, 1.052, 8.713], [0.378, 5.797, 10.932], [2.613, 2.391, 9.669], [1.929, 2.132, 11.086], [3.762, 7.487, 11.012], [6.413, 3.85, 11.458], [8.029, 9.513, 7.192], [7.541, 8.711, 16.38], [9.537, 1.543, 23.43], [4.289, 9.376, 22.329], [0.79, 7.937, 23.853], [6.038, 1.541, 23.43], [0.883, 3.14, 18.5], [9.537, 6.792, 23.429], [4.277, 6.926, 19.905], [2.539, 8.259, 22.036], [7.787, 9.379, 22.332], [2.538, 6.789, 23.426], [4.231, 4.385, 20.231], [0.785, 5.496, 23.795], [0.788, 4.125, 22.327], [9.527, 5.816, 19.696], [7.783, 5.499, 23.802], [2.516, 0.394, 19.688], [0.829, 9.656, 20.162], [7.789, 2.691, 23.856], [9.53, 9.479, 18.296], [6.038, 3.011, 22.04], [2.562, 9.58, 18.106], [7.789, 7.94, 23.856], [4.287, 7.937, 23.855], [7.786, 4.129, 22.33], [8.642, 1.167, 15.481], [7.775, 8.325, 18.45], [6.061, 0.518, 19.735], [7.759, 9.618, 20.172], [2.538, 3.009, 22.035], [4.286, 2.688, 23.854], [4.329, 8.322, 18.346], [7.783, 0.25, 23.805], [9.526, 0.29, 21.845], [4.291, 1.625, 20.071], [7.778, 6.928, 20.011], [0.79, 2.687, 23.854], [2.534, 0.285, 21.844], [2.542, 5.814, 19.638], [9.295, 6.94, 17.967], [4.25, 9.597, 20.121], [4.26, 3.051, 18.698], [0.746, 1.646, 19.821], [2.714, 7.05, 17.889], [5.972, 1.922, 18.088], [0.788, 9.375, 22.328], [9.537, 8.264, 22.041], [6.033, 0.288, 21.844], [0.785, 0.246, 23.797], [4.288, 4.126, 22.327], [2.535, 5.535, 21.843], [4.718, 8.263, 16.142], [9.658, 4.309, 18.35], [6.038, 6.789, 23.429], [6.032, 5.538, 21.843], [6.03, 5.819, 19.749], [6.011, 9.714, 18.208], [0.793, 6.93, 19.622], [4.288, 0.246, 23.8], [6.074, 7.073, 18.104], [6.039, 8.262, 22.041], [9.35, 1.753, 17.99], [9.526, 5.539, 21.844], [7.727, 3.21, 18.4], [9.517, 0.428, 19.72], [9.538, 3.013, 22.041], [2.538, 1.54, 23.427], [0.825, 8.349, 18.08], [4.288, 5.495, 23.799], [0.398, 0.258, 16.384], [7.733, 4.408, 20.1], [0.876, 4.421, 20.184], [2.37, 1.256, 15.635], [0.397, 2.872, 16.365], [6.035, 5.09, 16.116], [6.068, 9.784, 12.064], [7.796, 1.634, 19.889], [0.693, 7.886, 16.161], [6.172, 6.138, 12.651], [5.82, 4.41, 18.268], [2.647, 1.848, 18.106], [4.704, 2.013, 15.179], [2.634, 7.1, 15.106], [2.577, 4.344, 18.189], [6.592, 6.854, 14.822], [9.693, 5.314, 16.043], [9.558, 9.368, 15.031], [6.492, 0.78, 16.054]]}, "structure_after_r2SCAN": {"cell_angstrom": [10.5, 10.5, 29.0], "elements": "Si O O O O O O Si O Si O O Si O Si Si O O O O O O O Si O Si Si Si O Si O O Si O Si O O O Si Si O O O O O O Si Si O O O O O O Si Si O O O O O Si Si O O O O Si O Si O Si O Hf Hf O Hf Hf Hf O O Hf Hf O O Hf Hf O Hf O O O O O O O Hf O Hf Hf O O O Hf O O O O O O Hf O O Hf O O O Hf O O O Hf O O O Hf O Hf O O O O O O O Hf Hf O Hf Hf O O O O Sr O Ca Sr O O Sr O O O Sr O O Sr Sr Ca", "tags": "0001010101010001011001101010100111000001011010011110001100101100101111101222212122212212112121222111122122112211111112222221122111212121122121111111111111111111", "positions_angstrom": [[4.192, 7.309, 6.266], [10.113, 2.678, 6.942], [5.676, 0.878, 5.144], [2.762, 3.076, 13.405], [7.445, 2.252, 6.649], [4.027, 7.658, 12.486], [2.158, 2.069, 6.42], [4.351, 3.072, 13.777], [2.629, 6.923, 6.038], [9.836, 1.928, 15.951], [1.363, 6.406, 8.366], [2.174, 7.616, 10.492], [7.486, 5.762, 8.6], [6.693, 7.176, 8.487], [5.198, 10.013, 5.963], [8.174, 1.364, 10.345], [8.448, 8.192, 6.399], [7.884, 5.147, 9.995], [7.628, 8.142, 11.096], [10.499, 6.681, 5.998], [5.989, 3.708, 5.276], [4.18, 2.903, 10.032], [10.153, 8.126, 9.952], [3.377, 1.341, 7.216], [6.06, 9.99, 14.102], [1.363, 6.176, 6.738], [6.119, 8.705, 15.104], [5.959, 2.256, 6.026], [4.947, 2.09, 12.481], [1.162, 3.162, 7.102], [6.44, 9.789, 6.984], [8.778, 5.004, 12.354], [0.82, 6.948, 9.86], [8.734, 10.477, 10.994], [8.837, 1.728, 7.246], [5.156, 6.067, 5.906], [8.263, 9.516, 8.802], [6.666, 4.734, 7.646], [5.213, 7.354, 9.104], [10.5, 5.168, 12.348], [4.788, 8.552, 5.359], [4.584, 6.266, 10.172], [4.738, 8.604, 10.108], [4.737, 2.256, 7.126], [8.703, 2.676, 11.125], [1.644, 3.34, 8.657], [6.424, 5.077, 6.052], [5.431, 2.612, 11.042], [4.933, 4.573, 13.797], [1.086, 1.034, 13.336], [0.45, 3.626, 12.454], [8.926, 6.031, 7.916], [8.643, 1.626, 8.854], [3.774, 10.405, 6.632], [1.495, 2.381, 12.624], [8.025, 4.117, 11.237], [4.245, 7.67, 7.863], [7.83, 5.786, 5.551], [6.497, 1.445, 10.465], [1.404, 4.589, 6.415], [0.451, 6.105, 13.534], [8.723, 8.924, 10.251], [8.938, 6.659, 6.406], [8.978, 0.225, 6.634], [7.658, 4.234, 16.067], [2.813, 1.052, 8.713], [0.361, 5.72, 10.815], [2.611, 2.396, 9.659], [1.913, 2.075, 11.036], [3.7, 7.544, 10.957], [6.406, 3.88, 11.403], [8.029, 9.513, 7.192], [7.513, 9.063, 15.914], [9.478, 1.872, 22.949], [4.23, 9.706, 21.848], [0.731, 8.267, 23.372], [5.979, 1.87, 22.949], [0.883, 3.496, 17.986], [9.478, 7.122, 22.948], [4.242, 7.254, 19.46], [2.48, 8.589, 21.555], [7.728, 9.708, 21.851], [2.479, 7.118, 22.945], [4.154, 4.7, 19.742], [0.726, 5.826, 23.314], [0.729, 4.455, 21.846], [9.489, 6.136, 19.242], [7.724, 5.828, 23.321], [2.448, 0.736, 19.225], [0.786, 9.98, 19.65], [7.73, 3.021, 23.375], [9.458, 9.807, 17.843], [5.979, 3.341, 21.56], [2.536, 9.929, 17.63], [7.73, 8.27, 23.375], [4.228, 8.267, 23.374], [7.728, 4.458, 21.849], [8.703, 1.557, 14.869], [7.734, 8.658, 17.98], [6.009, 0.85, 19.282], [7.69, 9.954, 19.688], [2.479, 3.338, 21.554], [4.227, 3.018, 23.373], [4.277, 8.653, 17.934], [7.724, 0.579, 23.324], [9.467, 0.619, 21.364], [4.222, 1.956, 19.602], [7.74, 7.259, 19.513], [0.731, 3.017, 23.373], [2.474, 0.614, 21.363], [2.503, 6.128, 19.186], [9.327, 7.286, 17.498], [4.187, 9.935, 19.652], [4.213, 3.352, 18.212], [0.636, 1.977, 19.259], [2.647, 7.375, 17.469], [5.946, 2.242, 17.678], [0.73, 9.705, 21.847], [9.478, 8.593, 21.56], [5.974, 0.618, 21.363], [0.726, 0.576, 23.316], [4.229, 4.456, 21.846], [2.476, 5.864, 21.362], [4.589, 8.645, 15.773], [9.581, 4.606, 17.925], [5.979, 7.119, 22.948], [5.973, 5.867, 21.362], [5.985, 6.148, 19.29], [5.964, 10.03, 17.753], [0.747, 7.25, 19.206], [4.229, 0.576, 23.319], [6.026, 7.376, 17.608], [5.98, 8.592, 21.56], [9.06, 2.02, 17.431], [9.467, 5.868, 21.362], [7.654, 3.545, 17.972], [9.424, 0.786, 19.23], [9.479, 3.343, 21.56], [2.479, 1.869, 22.946], [0.73, 8.683, 17.685], [4.229, 5.825, 23.318], [0.356, 0.695, 16.088], [7.671, 4.753, 19.653], [0.852, 4.738, 19.688], [2.584, 0.831, 15.505], [0.251, 3.307, 15.955], [5.922, 5.481, 15.78], [5.887, 9.884, 11.894], [7.74, 1.991, 19.491], [0.762, 8.398, 15.701], [6.146, 6.235, 12.426], [5.766, 4.726, 17.837], [2.594, 2.162, 17.638], [4.634, 2.246, 15.108], [2.579, 7.204, 14.9], [2.55, 4.686, 17.677], [6.412, 7.248, 14.436], [9.57, 5.585, 15.644], [9.727, 9.853, 14.484], [6.612, 1.146, 15.706]]}, "run_times": ["melt and quench of 2 cells with the learned potential PET-MAD, 64 runs (160 atoms): 2,532 to 5,174 s each on 4 vCPUs (AMD EPYC, Intel Xeon).", "r²SCAN relaxation, 127 runs (160 atoms): 103 to 1,049 s each on 16 vCPUs (AMD EPYC, Intel Xeon).", "HSE06 single point, 4 runs (160 atoms): 415 to 643 s each on 16 vCPUs (AMD EPYC)."]}